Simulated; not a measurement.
{"formula": "In2TeO6", "space_group": "P321", "property": "point defect", "of": {"defect": "Te on In's site", "site": ["In", "3f", 0.7065, 0, 0.5]}, "method": {"name": "r²SCAN supercell at one k-point, searched from several starting structures in PBEsol, relaxed in VASP, given its energies by single points in our DFT code, corrected for its size, and set against HSE06's band edges", "program": "VASP 6.6.1 for the supercells' structures, with our DFT code for their energies, our DFT code for the band edges and the permittivity, and pydefect 0.10.1 for the correction", "known_error": "This sort of defect wasn't checked systematically, but donors' levels deeper than 0.1 eV were 0.4 eV from measured ones on average, and anion vacancies' 0.6 eV; formation energies were 0.5 eV off for Schottky and Frenkel pairs, nearly all in halides, and a like calculation of neutral oxygen vacancies was 0.8 eV off. All those tests but the oxygen vacancies' had VASP's energies for the supercells, and not our DFT code's. The cells weren't relaxed again in our DFT code, which would usually change the energies only slightly. A capture's relaxation and emission peak are more sensitive to that."}, "notes": ["Charges from +3 to +1 were calculated, in a supercell of 81 atoms whose images lie 10.2 Å apart. There, at one mean-value k-point, away from Γ, VASP relaxed twelve defect structures with PBEsol, and then, with r²SCAN, the best at each charge that the defect held. A relaxation stops, often at its first step in the second functional, once it is predicted to gain under 4 meV more in the first or 8 meV in the second, and that gain is counted. One that runs out of steps may have up to 50 meV left. The size correction (after Kumagai and Oba) uses a static permittivity of 11.3 to 11.7 by axis. Of two sites it is on the one that is lowest at a charge of +3, by 0.56 eV in PBEsol. Its other charges were started only there, and on another site its levels may differ.", "The remaining notes are on the crystal's structure and ground state.", "The gap of an oxide of Zn, Cd, In or tetravalent Sn in r²SCAN is often half the real one."], "caution": "Some of these results are doubtful; see the notes after them.", "structure": {"cell": {"a": 8.923, "c": 4.845}, "sites": [["In", "3e", 0.3698, 0, 0], ["In", "3f", 0.7065, 0, 0.5], ["Te", "1a", 0, 0, 0], ["Te", "2d", "1/3", "2/3", 0.4913], ["O", "6g", 0.0864, 0.2059, 0.2194], ["O", "6g", 0.1285, 0.5887, 0.2677], ["O", "6g", 0.2206, 0.46, 0.7148]], "relaxed_in": "r²SCAN", "starting_structure": "a calculated one from the Materials Project"}, "values": {"host_band_gap_eV": 3.09, "stable_charges": [3, 1], "further_charges_may_be_stable": true, "transition_levels": [{"charges": "+3/+1", "above_valence_band_eV": 1.93, "below_conduction_band_eV": 1.16}], "formation_energy_with_fermi_level_at_valence_band_top_eV": {"+3": -5.52, "+2": -3.46, "+1": -1.67}, "formation_energy_with_fermi_level_in_mid_gap_eV": -0.89, "growth_for_these_energies": {"favours_the_defect": "most", "chemical_potentials_from_elements_at_0_K_eV": {"Te": -0.81, "In": -3.17}, "in_equilibrium_with": ["solid TeO₂ from the Materials Project"]}, "opposite_growth": {"chemical_potentials_from_elements_at_0_K_eV": {"Te": -1.68, "In": -2.98}, "in_equilibrium_with": ["O₂ gas at 1000 K and 1 bar", "solid In₂O₃ from the Materials Project"], "adds_to_formation_energy_eV": 1.06}, "capture_of_a_carrier": {"charge_before": 1, "captures": "hole", "zero_phonon_line_eV": 1.79, "relaxation_energy_eV": null, "mean_phonon_energy_meV": null, "huang_rhys_factor": null, "classical_barrier_to_nonradiative_capture_eV": null, "emission_peak_if_radiative_eV": null, "emission_width_at_300_K_eV": null}}, "ground_state": {"method": "r²SCAN", "program": "our DFT code", "energy_above_hull_meV_per_atom": 0, "magnetic_order": "none"}, "notes_on_the_results": {"notes": ["Aligned by the mean electrostatic potential, HSE06's valence-band top lies 0.82 eV below r²SCAN's, and its conduction-band bottom 0.24 eV above r²SCAN's, whose gap is 2.03 eV with the supercell's settings. These values leave out spin–orbit coupling, which hardly changes the ground state's gap. Unless it is said below, a deep level stays put while those edges move, so its depth changes by that edge's shift.", "The formation energies and levels are from single points in our DFT code with r²SCAN, at the same k-point, on the structures that VASP relaxed: the perfect cell's and the defect's at charges of +3, +2 and +1. The elements' energies are our DFT code's too, as the chemical potentials are. The structures, the spins, the orbitals that decide which states count, the band masses and the relaxation that follows a capture are VASP's. So are r²SCAN's own gap and band edges above, and the energy by which the perfect crystal traps a carrier, which therefore compares only roughly with the energies here.", "The level (+3/+1) takes more than one electron at once (negative U), and there the charge +2 lies 0.14 eV higher.", "At a charge of +3, it has 6 O at 1.92 to 1.99 Å, where In had 6 O at 2.11 to 2.21 Å. At a charge of +1, it has 6 O at 2.14 Å, where In had 6 O at 2.11 to 2.21 Å.", "At a charge of +1 the defect can capture a hole from the valence-band top, which frees 1.79 eV. The energy that the atoms then give to phonons is too sensitive to the small forces that were left on the initial structure, so it isn't given, and nor is what follows from it. Any error in HSE06's gap passes into these energies. This capture is at the level (+2/+1), 1.79 eV above the valence-band top and 1.30 eV below the conduction-band bottom. That isn't among the levels above, since the state at a charge of +2 misses being stable by 0.14 eV where it comes nearest. In that state, with one unpaired electron and 65% of the atoms' spin on one Te and four O, it has 6 O at 2.03 to 2.07 Å, where In had 6 O at 2.11 to 2.21 Å. The hole is taken from its band's edge, though by this method it first traps itself in this crystal, by 0.70 eV, which would lower the zero-phonon line by as much.", "No run was made at a negative charge, since the search stops where PBEsol shows no level of the defect's own for more electrons, so such a state isn't ruled out. No search was made for a distortion that traps its electron on the host's atoms, and one so light is taken to stay free.", "No charge more negative than +1 was calculated. The defect may rearrange again to take more carriers, so which of those are stable isn't known.", "These numbers aren't settled, and are only for information. With the Fermi level at the valence-band top, the formation energy came out at 1.39 eV at a charge of 0. Counted from the valence-band top, the runs put the level (+1/0) at 3.06 eV.", "O₂ is taken as no richer than at 1000 K and 1 bar, and all else is at 0 K. With the Fermi level less than 1.84 eV above the valence-band top its energy is below zero, so it would form until it had pushed the Fermi level back.", "The size correction reaches 1.6 eV, so the energy at a charge of +3 is less sure. Only the nearest neighbours are listed, so longer bonds may be left out. HSE06 often makes so wide a gap too narrow, by a few tenths of an eV or, in the widest, by over 2 eV, so levels may lie further from one edge or both than is given, and one just inside the true gap may be missed. The edges' error also passes into the formation energies of charged states, and of those with a shallow or localised carrier.", "The remaining notes are on the crystal's structure and ground state.", "An estimate puts this formula's other structure higher. It rests on a stored DFT result in our DFT code's r²SCAN+rVV10, shifted by a fit to the scale of our DFT code's r²SCAN. Only the shift depends on a structure that a learned potential relaxed."]}, "run_times": {"this_property": ["Our DFT code, r²SCAN single point, 5 runs: from 20 s (27 atoms, 36 k-points) to 43 s (81 atoms, 1 k-point, spin-polarised, charged cell) on 4 vCPUs (Intel Xeon), summing to 2.2 min.", "Our DFT code, HSE06 single point with band energies (27 atoms, 36 k-points, bands at 1 k-point): 66 s on 16 vCPUs (AMD EPYC).", "Our DFT code, r²SCAN single point with band energies (27 atoms, 72 k-points, bands at 4 k-points): 27 s on 4 vCPUs (Intel Xeon 6975P-C).", "Our DFT code, r²SCAN DFPT Γ-point phonons, permittivity and Born charges with their ground state (27 atoms, 45 k-points, further k-points of its own for the field's response): 2.2 min on 16 vCPUs (AMD EPYC).", "pydefect, finite-size charge corrections, 17 runs: 2 to 4 s each on 4 vCPUs, summing to 39 s.", "Its runs, timed or not, include those on the perfect crystal, and any on an element, but not those behind its hull of competing phases."]}}